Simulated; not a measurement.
{"formula": "Ba2SeS6", "space_group": "P-1", "property": "dielectric response", "method": {"name": "r²SCAN perturbation theory for the field, and r²SCAN+rVV10 finite displacements for the vibrations, at 0 K", "program": "dft", "known_error": "In our tests against measurements, in r²SCAN, electronic permittivities of main-group and closed-shell compounds were typically 4% too high (65 crystals), and static ones under 20 were 4% off (85, mostly measured at room temperature)."}, "notes": ["In our tests on crystals that have gaps under 1.5 eV and no Pb or Bi, the electronic permittivity was up to 40% off.", "The indices and the reflectance, at normal incidence, hold well below the gap and above the vibrations, and the polarisability is by Clausius and Mossotti's relation. A single permittivity is a mean over directions, and the single index and the reflectance follow from the mean electronic permittivity. The principal indices are listed lowest first, and the birefringence is their spread.", "Tensors have x along a and y in the plane of a and b, and a Born tensor is that of the atom at its site's listed position, with a row for each direction of the field. An element's sites are numbered in the structure's order.", "The listed frequencies are harmonic, at Γ and transverse, with each degenerate set given once. Stability away from Γ wasn't calculated.", "The remaining notes are on the crystal's structure and ground state.", "The gap in r²SCAN+rVV10 is typically 20 to 30% too narrow, by our tests."], "caution": "Some of these results are doubtful; see the notes after them.", "values": {"static_permittivity": 11.6, "electronic_permittivity": 5.59, "ionic_permittivity": 6.0, "refractive_index": 2.36, "principal_refractive_indices": [2.145, 2.317, 2.606], "birefringence": 0.461, "reflectance_below_the_gap": 0.164, "electronic_polarisability_Å3_per_formula_unit": 35.8, "static_permittivity_tensor": [[9.59, -0.02, 0.36], [-0.02, 13.7, 2.1], [0.36, 2.1, 11.5]], "electronic_permittivity_tensor": [[4.98, 0.38, 0.62], [0.38, 6.14, 0.6], [0.62, 0.6, 5.65]], "born_charges_e": [{"site": "Ba1", "mean": 2.74, "tensor": [[3.18, -0.18, -0.09], [-0.16, 2.62, -0.15], [-0.01, 0.17, 2.4]]}, {"site": "Ba2", "mean": 2.77, "tensor": [[3.23, 0.28, -0.08], [0.29, 2.26, 0.18], [-0.09, -0.14, 2.83]]}, {"site": "Se", "mean": -1.29, "tensor": [[-0.82, -0.13, 0.2], [-0.21, -1.59, -0.47], [0.21, -0.07, -1.47]]}, {"site": "S1", "mean": -1.01, "tensor": [[-0.92, 0.37, 0.22], [0.62, -0.84, 0.4], [0.16, 0.06, -1.27]]}, {"site": "S2", "mean": -0.04, "tensor": [[-0.76, -0.13, 0.17], [-0.07, 0.44, 1.02], [0.03, 0.84, 0.19]]}, {"site": "S3", "mean": -0.42, "tensor": [[-0.78, -0.06, -0.33], [-0.22, 0.13, 0.65], [0.01, 0.5, -0.61]]}, {"site": "S4", "mean": -1.04, "tensor": [[-1.28, -0.06, 0.13], [-0.07, -1.09, 0.11], [0.1, 0.72, -0.76]]}, {"site": "S5", "mean": -0.11, "tensor": [[-0.41, 0.08, -0.08], [-0.28, -0.07, -1.15], [-0.45, -1.14, 0.15]]}, {"site": "S6", "mean": -1.59, "tensor": [[-1.45, -0.17, -0.13], [0.11, -1.86, -0.6], [0.04, -0.94, -1.47]]}], "infrared_active_frequencies_cm-1": [33, 45, 48, 61, 80, 88, 95, 109, 113, 125, 132, 143, 150, 159, 188, 201, 213, 249, 287, 350, 359, 440, 456, 477], "permittivity_that_each_adds": [1.26, 0.83, 0.09, 0.99, 0.01, 0.17, 0.42, 0.47, 0.08, 0.25, 0.62, 0.07, 0.21, 0.23, 0.03, 0.02, 0.08, 0.0, 0.06, 0.02, 0.02, 0.01, 0.06, 0.01], "other_optical_frequencies_cm-1": [45, 51, 56, 61, 64, 71, 78, 81, 92, 98, 110, 123, 133, 143, 148, 159, 172, 177, 203, 212, 243, 290, 356, 358, 445, 463, 477], "highest_polar_longitudinal_frequency_cm-1": 478}, "structure": {"cell": {"a": 6.223, "b": 8.821, "c": 9.433, "alpha": 76.45, "beta": 87.3, "gamma": 80.09}, "sites": [["Ba", "2i", 0.2417, 0.2675, 0.0416], ["Ba", "2i", 0.2467, 0.7614, 0.5651], ["Se", "2i", 0.3657, 0.8537, 0.1842], ["S", "2i", 0.0192, 0.5, 0.2444], ["S", "2i", 0.1949, 0.8667, 0.9771], ["S", "2i", 0.2428, 0.2635, 0.5337], ["S", "2i", 0.2654, 0.1131, 0.3908], ["S", "2i", 0.2657, 0.4841, 0.3862], ["S", "2i", 0.2954, 0.6598, 0.905]], "relaxed_in": "r²SCAN+rVV10", "starting_structure": "a calculated one from the Alexandria database"}, "ground_state": {"method": "r²SCAN+rVV10", "program": "dft", "energy_above_hull_meV_per_atom": 109, "magnetic_order": "none"}, "notes_on_the_results": {"notes": ["The least direct gap is only 1.37 eV in r²SCAN+rVV10, whose gaps are usually too narrow, so the electronic permittivity and the figures that grow with it may be too large. In our tests r²SCAN's ε∞ was 7% above measurement in GaAs, but 29% in Cu₂O, whose band edge has d states.", "Of the 6.00 that the ions add to the mean permittivity, 1.26 comes from the vibration at 33 cm⁻¹ (kinetic energy 56% S, 24% Se and 19% Ba), 0.99 from that at 61 cm⁻¹ (51% Ba, 32% Se and 17% S) and 0.83 from that at 45 cm⁻¹ (43% Ba, 37% S and 20% Se). The polar vibrations' mean frequency, weighted by what each adds and taken over inverse squares, is 54 cm⁻¹.", "The lowest optical vibration's kinetic energy is 56% S, 24% Se and 19% Ba, and the highest one's 100% S.", "The structure's symmetry forbids piezoelectricity."]}, "run_times": {"this_property": ["r²SCAN+rVV10 finite-difference Γ-point phonons with their ground state, 2 runs (18 atoms): 8.0 min (48 k-points) and 16 min (192 k-points) on 16 vCPUs (Intel Xeon).", "r²SCAN DFPT permittivity and Born charges with their ground state (18 atoms, 48 k-points, further k-points of its own for the field's response): 70 s on 16 vCPUs (AMD EPYC).", "Together these used 6.8 vCPU-hours."]}}